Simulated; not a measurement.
{"formula": "Na2HfI6", "space_group": "R-3", "property": "effective masses", "method": {"name": "r²SCAN+rVV10 without spin–orbit coupling or phonons, as the bare bands' conductivity masses, averaged over each edge's carriers at 300 K", "program": "The DFT code and BoltzTraP2 26.3.1", "known_error": "In our tests against HSE06 with spin–orbit coupling, r²SCAN's mean masses were 8% off for the electrons of 12 semiconductors and 13% off for the holes of nine, which were mostly too light."}, "notes": ["A carrier's mass is the harmonic mean over directions.", "The distance to the next band is the least at one k-point, among the states within 0.1 eV of the edge.", "Spin–orbit coupling on its heavy atoms can change the masses markedly.", "Coordinates of k are in the reciprocal axes of the conventional cell.", "The remaining notes are on the crystal's structure and ground state.", "The gap of a halide in r²SCAN+rVV10 is typically 25 to 35% too narrow, by our tests.", "With spin–orbit coupling a gap in r²SCAN+rVV10 is usually too narrow, so it needn't be nearer the real one than the gap without."], "structure": {"cell": {"a": 7.594, "c": 20.243}, "sites": [["Na", "6c", 0, 0, 0.3275], ["Hf", "3a", 0, 0, 0], ["I", "18f", 0.0124, 0.3091, 0.0837]], "relaxed_in": "r²SCAN+rVV10", "starting_structure": "a calculated one, made by putting other elements into a structure from the Materials Project or the Crystallography Open Database and relaxing it with the learned potential PET-OMat"}, "values": {"electron_mass_mₑ": 2.6, "electron_masses_by_direction_mₑ": {"in the ab plane": 1.8, "along c": 11}, "electron_density_of_states_mass_mₑ": 5.9, "effective_density_of_conduction_states_at_300_K_per_cm3": 3.6e+20, "conduction_bottom_at": "zone-boundary point k = (0.5, 0, 0.5)", "distance_to_the_next_conduction_band_eV": 0.05, "hole_mass_mₑ": 0.84, "hole_masses_by_direction_mₑ": {"in the ab plane": 1.9, "along c": 0.39}, "hole_density_of_states_mass_mₑ": 1.1, "effective_density_of_valence_states_at_300_K_per_cm3": 2.8e+19, "valence_top_at": "Γ", "distance_to_the_next_valence_band_eV": 0.11}, "ground_state": {"method": "r²SCAN+rVV10", "program": "dft", "energy_above_hull_meV_per_atom": 0, "magnetic_order": "none"}, "run_times": {"this_property": ["r²SCAN+rVV10 single point with band energies, 2 runs (9 atoms, 3×3×3 k-mesh): 24 s (bands at 35 k-points) and 30 s (bands at 45 k-points) on 4 vCPUs (Intel Xeon).", "r²SCAN+rVV10 single point with band energies, 4 runs (9 atoms, 3×3×3 k-mesh): from 18 s to 28 s (both of those: bands at 320 k-points) on 16 vCPUs (Intel Xeon), summing to 86 s.", "BoltzTraP2, band interpolation and Boltzmann transport (9 atoms, 8 bands, 583 irreducible k-points): 29 s on 4 vCPUs (AMD EPYC).", "Together these used 28 vCPU-minutes."]}}